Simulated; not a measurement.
{"formula": "FeCo2", "space_group": "Cmcm", "property": "optical response and colour of a metal", "method": {"name": "r²SCAN", "program": "dft", "known_error": "In our tests on 21 metals, its reflectance near 633 nm missed the measured one by 4 percentage points in the median, but by 19 to 28 in copper, TiN and AuAl₂, and in an earlier test by 38 in VN."}, "notes": ["The spectrum is that of independent particles, without local fields or spin–orbit coupling. The free electrons' damping isn't calculated, but taken as 0.1 eV. The transitions between bands are smeared by 0.1 eV, and their lifetimes, which would smooth peaks and dips, are left out.", "A reflectance is a flat surface's at normal incidence, and the colour is that of its mirror reflection in daylight. They and ε are means over polarisations. The film is free-standing and has that mean ε, and the sunlight is AM1.5G. The sphere is far smaller than the wavelength, and a value for a range is a mean over photon energy. The dip is the lowest clear local minimum from 390 to 750 nm, and its place is only rough.", "These are the figures of the magnetic order that is given, and can change much with that order. The plasma energy and colour can be far off if the moments are false.", "The lowest plasmon is taken as the first energy at which ε₁ rises through zero with an ε₂ under 2, or under 5 if that zero is sharp. The strongest peak of energy loss can lie far higher. Over 8 eV ε₁ often grazes zero, so the plasmon can be many eV wide, and another zero could have counted. Its energy hasn't been tested against measurement.", "The remaining notes are on the crystal's structure and ground state.", "r²SCAN puts the magnetic metals Cr, Fe and Co too low in energy beside many of their compounds, so one that has been made can seem unstable, most of all where that element is among its competing phases.", "r²SCAN can give a metal moments that are too large, or that the real one lacks, and can choose the wrong order."], "caution": "The crystal's structure or ground state is in some doubt; see the notes after the results.", "values": {"unscreened_plasma_energy_of_free_electrons_eV": 7.44, "least_unscreened_plasma_energy_over_polarisations_eV": 7.16, "polarisation_of_plasmon_and_onset": "none, as they are those of the mean ε", "lowest_plasmon_eV": 8.77, "interband_onset_eV": null, "reflectance_percent": {"450 nm": 52, "550 nm": 51, "633 nm": 53, "650 nm": 53}, "permittivity_at_633_nm": {"ε1": -2.2, "ε2": 16}, "dip_in_reflectance": {"wavelength_nm": 530, "reflectance_percent": 51}, "interband_ε2": {"0.5 eV": 40, "0.75 eV": 23, "1 eV": 16, "1.25 eV": 11, "1.5 eV": 12, "2 eV": 15, "3 eV": 18, "5 eV": 4.6}, "plasmonic_quality_−ε1/ε2_at_633_nm": 0.14, "colour_CIELAB": {"L*": 77, "a*": 1, "b*": -1, "C*": 1}, "sunlight_absorbed_by_an_opaque_piece_percent": 33, "daylight_through_a_10_nm_film_percent": 26, "width_of_hyperbolic_range_eV": 0.0, "absorption_of_a_small_sphere_in_water_um2_per_um3": {"400 to 700 nm": 15, "700 to 1350 nm": 5.6}, "mean_interband_ε2_from_800_to_2500_nm": 18}, "structure": {"cell": {"a": 3.989, "b": 12.029, "c": 2.811}, "sites": [["Fe", "4c", 0, 0.0854, 0.25], ["Co", "4c", 0, 0.4173, 0.25], ["Co", "4c", 0, 0.7506, 0.25]], "relaxed_in": "r²SCAN", "starting_structure": "a calculated one from the Alexandria database"}, "ground_state": {"method": "r²SCAN", "program": "dft", "energy_above_hull_meV_per_atom": 41, "magnetic_order": "ferromagnetic"}, "notes_on_the_results": {"notes": ["The free electrons' plasma energy is 7.44 eV (7.6 along a, 7.2 along b and 7.6 along c). The mean ε₁ first rises through zero at 2.31 eV, but with an ε₂ of 17 that is too damped to count as a plasmon. The lowest zero that is sharp, or has little loss, is the plasmon at 8.77 eV. By axis, the lowest plasmons are: 6.81 eV (a zero at 2.22 eV is too damped) along a, 6.79 eV (a zero at 2.06 eV is too damped) along b and none under 8 eV (a zero at 2.88 eV is too damped) along c.", "Up to 8 eV, the mean ε₂ of the transitions between bands has local peaks of 18 at 3.2 eV and 6.9 at 7.4 eV. It is already over 1 at 0.3 eV, the lowest energy that is looked at, so no onset is given. A clear window, in which it stays under 1 just above the plasmon, is looked for only where the plasmon lies under 5 eV.", "At 633 nm, depending on the polarisation, it reflects 52% along a, 50% along b and 56% along c, a contrast of 6 points.", "The absorption of a small sphere of it in water has no strong, clear peak between 0.5 and 5 eV, but rises to 104 μm² per μm³ by 5 eV. The sphere's plasmon needs ε₁ near −3.5 and a small ε₂.", "From 2.07 eV to 2.84 eV, ε₁ is negative for one polarisation and positive for another, and that is the widest of several such stretches. But to count as hyperbolic it has to be larger in size than ε₂ in both, and no such range is 0.05 eV wide. Within that stretch it comes nearest at 2.34 eV, where ε is 1.3 + 16i along a, 0.59 + 19i along b and −1.3 + 16i along c.", "The remaining notes are on the crystal's structure and ground state.", "Another structure of this formula, one from Alexandria in space group P4/mmm, lies 29 meV per atom below the crystal."]}, "run_times": {"this_property": ["r²SCAN single point with independent-particle optics (6 atoms, 1,296 k-points, 648-point k-mesh for the optics, 112 bands, k·p interpolation between the k-points, spin-polarised): 4.4 min on 4 vCPUs (Intel Xeon)."]}}